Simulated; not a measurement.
{"formula": "Mn6O7F5", "space_group": "P1", "property": "Bader charges", "method": {"name": "r²SCAN+U (U = 1.7 eV on Mn), with Bader's analysis of the density", "program": "our DFT code", "known_error": "In our tests on over 100 crystals, our DFT code's and VASP's mean charges of an element differed by 0.01 e in the median, and by about 0.3 e at most, in perchlorates, where our DFT code's match a calculation with all the electrons."}, "notes": ["Sites are numbered by element in the order of the structure's list, and are given only where an element's atoms differ by 0.05 e or more.", "A Bader charge is not an oxidation state: in a salt it's usually smaller, and in an alloy it also counts how the atoms share the space.", "Our own script averages the atoms' charges, and gives any maximum of the density on a bond between two like atoms of a non-metal or metalloid to those atoms.", "The remaining notes are on the crystal's structure and ground state.", "In our tests on oxides, the gap in r²SCAN with a U missed measured ones by 0.5 eV on average, and was about as often too wide as too narrow.", "r²SCAN+U can choose the wrong magnetic order, or give one to a crystal that really has none."], "structure": {"cell": {"a": 5.435, "b": 5.471, "c": 7.2, "alpha": 74.59, "beta": 73.06, "gamma": 71.14}, "sites": [["Mn", "1a", 0, 0, 0], ["Mn", "1a", -0.0011, 0.9429, 0.5059], ["Mn", "1a", 0.2931, 0.2931, 0.6657], ["Mn", "1a", 0.368, 0.3156, 0.1905], ["Mn", "1a", 0.635, 0.672, 0.3372], ["Mn", "1a", 0.6464, 0.6483, 0.8263], ["O", "1a", 0.2173, 0.1765, 0.4795], ["O", "1a", 0.29, 0.6361, 0.5061], ["O", "1a", 0.3427, 0.9559, 0.8321], ["O", "1a", 0.5692, 0.5587, 0.1244], ["O", "1a", 0.6626, 0.0256, 0.1706], ["O", "1a", 0.7545, 0.7377, 0.5407], ["O", "1a", 0.9558, 0.3506, 0.8246], ["F", "1a", 0.0452, 0.6094, 0.177], ["F", "1a", 0.1314, 0.0895, 0.1941], ["F", "1a", 0.4088, 0.4004, 0.8618], ["F", "1a", 0.6804, 0.2488, 0.5128], ["F", "1a", 0.888, 0.8762, 0.8148]], "relaxed_in": "r²SCAN+U (U = 1.7 eV on Mn)", "starting_structure": "a calculated one from the Materials Project"}, "values": {"mean_charges_e": {"Mn": 1.93, "O": -1.11, "F": -0.77}, "charges_of_unlike_sites_e": {"Mn1": 1.94, "Mn2": 1.91, "Mn3": 2.05, "Mn4": 1.91, "Mn5": 1.89, "Mn6": 1.91, "O1": -1.1, "O2": -1.13, "O3": -1.11, "O4": -1.13, "O5": -1.13, "O6": -1.13, "O7": -1.06}, "mean_basin_volumes_Å3": {"Mn": 7.8, "O": 12.2, "F": 11.7}}, "ground_state": {"method": "r²SCAN+U", "program": "our DFT code", "energy_above_hull_meV_per_atom": 54, "magnetic_order": "ferromagnetic"}, "notes_on_the_results": {"notes": ["The remaining notes are on the crystal's structure and ground state.", "Another structure of this formula, one from the Materials Project in space group Cm, lies 27 meV per atom below the crystal."]}, "run_times": {"this_property": ["Our DFT code, r²SCAN+U single point with Bader charges (18 atoms, 224 k-points, spin-polarised): 1.9 min on 16 vCPUs (Intel Xeon)."]}}